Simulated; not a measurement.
{"formula": "Ba3Bi4O12", "space_group": "Im-3m", "property": "Bader charges", "method": {"name": "r²SCAN, with Bader's analysis of the density", "program": "our DFT code", "known_error": "In our tests on over 100 crystals, our DFT code's and VASP's mean charges of an element differed by 0.01 e in the median, and by about 0.3 e at most, in perchlorates, where our DFT code's match a calculation with all the electrons."}, "notes": ["A Bader charge is not an oxidation state: in a salt it's usually smaller, and in an alloy it also counts how the atoms share the space.", "Our own script averages the atoms' charges, and gives any maximum of the density on a bond between two like atoms of a non-metal or metalloid to those atoms.", "Electrons between the atoms, as in an electride, count as an atom's unless the density has a maximum there.", "The values leave out spin–orbit coupling."], "caution": "The crystal's structure or ground state is in some doubt; see the notes after the results.", "structure": {"cell": {"a": 8.556}, "sites": [["Ba", "6b", 0, 0.5, 0.5], ["Bi", "8c", 0.25, 0.25, 0.25], ["O", "24h", 0, 0.2612, 0.2612]], "relaxed_in": "r²SCAN", "starting_structure": "a calculated one from the Alexandria database"}, "values": {"mean_charges_e": {"Ba": 1.61, "Bi": 2.44, "O": -1.22}, "mean_basin_volumes_Å3": {"Ba": 23.1, "Bi": 13.6, "O": 15.1}}, "ground_state": {"method": "r²SCAN", "program": "our DFT code", "energy_above_hull_meV_per_atom": 21, "magnetic_order": "none"}, "notes_on_the_results": {"notes": ["The basins leave out 3% of the cell, where the density is under 0.001 electrons per bohr³.", "The remaining notes are on the crystal's structure and ground state.", "The crystal's relaxation began in space group Im-3 with 19 atoms in the primitive cell, and ended within 0.03 Å of the higher symmetry of space group Im-3m.", "By the formula's charges, its Bi has a partly filled s shell, so in the real crystal those ions may split into two valences and open a gap. In our tests BaBiO₃, SrBiO₃ and BiO₂ were metals with one Bi site, but had gaps in lower forms with two."]}, "run_times": {"this_property": ["Our DFT code, r²SCAN single point with Bader charges (19 atoms, 256 k-points): 20 s on 4 vCPUs (AMD EPYC)."]}}